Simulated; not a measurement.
{"formula": "BaCaMg6", "space_group": "Amm2", "property": "electric field gradients and quadrupole couplings", "method": {"name": "r²SCAN", "program": "dft", "known_error": "In our tests on 74 crystals, 83 quadrupole couplings of various elements lay typically 10% from the measured ones, and within 25% four times in five, though small ones can be far off."}, "notes": ["The gradients are for atoms at rest. Vzz is the tensor's principal value of largest size. A coupling is the size of eQVzz/h, for the isotope's tabulated quadrupole moment Q (Stone, IAEA, INDC(NDS)-0833, 2021). A site's number counts its element's sites in the structure's order."], "caution": "Some of these results are doubtful; see the notes after them.", "values": {"sites": {"Ba": {"Vzz_1e21_V_per_m2": 0.46, "asymmetry": 0.53, "isotope": "137Ba", "quadrupole_coupling_size_MHz": 2.6, "highest_NQR_line_MHz": 1.36}, "Ca": {"Vzz_1e21_V_per_m2": -1.16, "asymmetry": 0.29, "isotope": "43Ca", "quadrupole_coupling_size_MHz": 1.14, "highest_NQR_line_MHz": 0.242}, "Mg1": {"Vzz_1e21_V_per_m2": 0.64, "asymmetry": 0.38, "Vzz_axis": "along c", "isotope": "25Mg", "quadrupole_coupling_size_MHz": 3.06, "highest_NQR_line_MHz": 0.894}, "Mg2": {"Vzz_1e21_V_per_m2": -0.63, "asymmetry": 0.65, "Vzz_axis": "along a", "isotope": "25Mg", "quadrupole_coupling_size_MHz": 3.02, "highest_NQR_line_MHz": 0.847}, "Mg3": {"Vzz_1e21_V_per_m2": 0.54, "asymmetry": 0.01, "Vzz_axis": "towards a neighbouring Mg", "isotope": "25Mg", "quadrupole_coupling_size_MHz": 2.6, "highest_NQR_line_MHz": 0.78}, "Mg4": {"Vzz_1e21_V_per_m2": 0.8, "asymmetry": 0.75, "Vzz_axis": "at 33° to its shortest bond (to Mg)", "isotope": "25Mg", "quadrupole_coupling_size_MHz": 3.86, "highest_NQR_line_MHz": 1.06}}}, "structure": {"cell": {"a": 5.313, "b": 7.578, "c": 11.922}, "sites": [["Ba", "2a", 0, 0, 0], ["Ca", "2b", 0.5, 0, 0.2901], ["Mg", "2a", 0, 0, 0.4783], ["Mg", "2b", 0.5, 0, 0.7997], ["Mg", "4d", 0, 0.2047, 0.7288], ["Mg", "4e", 0.5, 0.204, 0.5583]], "relaxed_in": "r²SCAN", "starting_structure": "a calculated one from the Alexandria database"}, "ground_state": {"method": "r²SCAN", "program": "dft", "energy_above_hull_meV_per_atom": 118, "magnetic_order": "none"}, "notes_on_the_results": {"notes": ["At Ba and Ca, a coarser mesh of k-points may change the gradient by up to a quarter, or by 0.04 × 10²¹ V/m² where it is small."]}, "run_times": {"this_property": ["r²SCAN single point with electric field gradients, 2 runs (8 atoms): 23 s (768 k-points) and 34 s (1,728 k-points) on 16 vCPUs (Intel Xeon)."]}}